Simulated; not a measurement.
{"formula": "CsLiPbS2", "space_group": "C2/m", "property": "relaxed structure and formation energy", "method": {"name": "r²SCAN+rVV10", "program": "dft"}, "notes": ["A learned potential took the relaxation's first steps, and DFT finished it. No distortion of lower symmetry was looked for, except any that an order of spins or orbitals brings, so the crystal may be unstable against one.", "The values with spin–orbit coupling rest on a further run, with no atom moved. All the others leave it out. In our tests on four compounds of Pb, formation energies lay 0.12 eV per atom below measured enthalpies on average without the coupling, and 0.03 below with it.", "The hull is built from a list of measured and predicted phases of these elements, in the same method. Most of those were relaxed by a learned potential and then loosely by DFT, which in a few left the potential's cell as it was.", "Without spin–orbit coupling, which lowers free atoms of Tl, Pb, Bi and Po, the cohesive energy is too high.", "A label such as S1 counts that element's sites, in the structure's order.", "The formation energy is relative to bcc Cs, bcc Li, fcc Pb and orthorhombic S₈.", "Our list of phases has no other structure of this formula, so none was compared.", "The gap in r²SCAN+rVV10 is typically 20 to 30% too narrow, by our tests.", "With spin–orbit coupling a gap in r²SCAN+rVV10 is usually too narrow, so it needn't be nearer the real one than the gap without."], "structure": {"cell": {"a": 15.007, "b": 4.267, "c": 9.479, "beta": 90.41}, "sites": [["Cs", "4i", 0.1624, 0, 0.1804], ["Li", "4i", 0.1964, 0, 0.5644], ["Pb", "4i", 0.444, 0, 0.2867], ["S", "4i", 0.1534, 0, 0.815], ["S", "4i", 0.3594, 0, 0.5265]], "relaxed_in": "r²SCAN+rVV10", "before_relaxation": {"source": "a calculated one from the Alexandria database", "space_group": "C2/m", "cell": {"a": 15.488, "b": 4.351, "c": 9.61, "beta": 91.75}, "sites": [["Cs", "4i", 0.1657, 0, 0.1786], ["Li", "4i", 0.1965, 0, 0.5619], ["Pb", "4i", 0.4394, 0, 0.2957], ["S", "4i", 0.1539, 0, 0.8105], ["S", "4i", 0.3567, 0, 0.5323]]}}, "values": {"formation_energy_eV_per_atom": -1.124, "energy_above_hull_meV_per_atom": 9, "cohesive_energy_eV_per_atom": 3.45, "band_gap_eV": 2.21, "gap_is_direct": false, "least_direct_gap_eV": 2.27, "density_g_per_cm3": 4.5, "volume_Å3_per_atom": 30.35, "magnetic_order": "none", "formation_energy_with_spin_orbit_eV_per_atom": -1.091, "band_gap_with_spin_orbit_eV": 2.04, "least_direct_gap_with_spin_orbit_eV": 2.07, "dimensions_of_bonding": 3, "is_polar": false, "nearest_neighbours_Å": {"Li–S": 2.45, "Pb–S": 2.61, "Cs–S": 3.46}, "neighbours": {"Cs": "5 S (1 at 3.46, 2 at 3.49 and 2 at 3.52 Å)", "Li": "4 S (2 at 2.45, 1 at 2.47 and 1 at 2.48 Å) [LiS₄ tetrahedron, angles 104 to 121°]", "Pb": "3 S (1 at 2.61 and 2 at 2.76 Å) [PbS₃ trigonal pyramid]", "S1": "1 Li at 2.47 Å, 2 Pb at 2.76 Å and 3 Cs (1 at 3.46 and 2 at 3.49 Å)", "S2": "3 Li (2 at 2.45 and 1 at 2.48 Å), 1 Pb at 2.61 Å and 2 Cs at 3.52 Å"}, "shortest_distances_of_other_pairs_Å": {"Li–Li": 2.94, "Li–Pb": 3.32, "Cs–Li": 3.67}, "lowest_mixture_of_other_formulas": [{"formula": "Cs6Pb2S5", "space_group": "P-1", "share_of_atoms": 0.433, "formation_energy_eV_per_atom": -1.154, "structure_is_by_analogy": true}, {"formula": "Li2S", "space_group": "Fm-3m", "share_of_atoms": 0.3, "formation_energy_eV_per_atom": -1.511, "structure_is_from": "the Materials Project"}, {"formula": "PbS", "space_group": "Fm-3m", "share_of_atoms": 0.267, "formation_energy_eV_per_atom": -0.671}], "energy_above_that_mixture_meV_per_atom": 9}, "notes_on_the_results": {"notes": ["Through its 4 S, Li shares edges with 2 Li and 2 Pb, and corners with 2 Li (Li–S–Li 121°) and 1 Pb. Through its 3 S, Pb shares edges with 2 Li, and corners with 1 Li and 2 Pb (Pb–S–Pb 101°). That count leaves out Cs.", "The strongest bonds, judged by their lengths, form a three-dimensional network only if contacts that aren't among the listed neighbours are counted too, of which the shortest is Cs–Pb at 4.04 Å.", "No moments survive from a start with parallel spins.", "The band gap is indirect, from a point near k = (0.98, 0.18, −0.48) to the zone-boundary point k = (0, 0, 0.5). The least direct gap lies at the zone-boundary point k = (1, 0, 0). Here k is in the reciprocal axes of the conventional cell."], "on_the_method": {"known_error": "On compounds with a large volume per atom in our tests, it missed measured formation enthalpies by 0.06 eV per atom and volumes by 1.7% on average. Its competing phases and elements may have used any of our builds. Put on one zero, their energies agreed within 0.13 meV per atom in nine of ten, but about one magnetic run in fifty ended in another state."}}, "run_times": {"relaxation_and_ground_state": ["The learned potential PET-MAD, first guess at the structure, which DFT may not use (10 atoms): 11 s on 4 vCPUs (AMD EPYC).", "r²SCAN+rVV10 single point, 2 runs (10 atoms): 10 s (24 k-points) and 14 s (36 k-points, spin-polarised) on 4 vCPUs (AMD EPYC).", "r²SCAN+rVV10 single point (10 atoms, 144 k-points): 6 s on 16 vCPUs (AMD EPYC).", "r²SCAN+rVV10 relaxation (10 atoms, 36 k-points, 7 steps): 10 s on 16 vCPUs (AMD EPYC).", "r²SCAN+rVV10 single point with band energies, 2 runs (10 atoms, 40 k-points): 6 s (bands at 43 k-points) and 9 s (bands at 86 k-points) on 16 vCPUs (AMD EPYC).", "r²SCAN+rVV10 single point with band energies (10 atoms, 40 k-points, bands at 15 k-points): 12 s on 4 vCPUs (AMD EPYC).", "r²SCAN+rVV10+SOC single point with band energies, 2 runs (10 atoms, 24 k-points): 8 s (bands at 11 k-points) and 9 s (with a search for the band edges over many further k-points) on 16 vCPUs (AMD EPYC).", "Together these used 16 vCPU-minutes."]}}